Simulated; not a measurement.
{"formula": "Rb2NaInF6", "space_group": "Fm-3m", "property": "effective masses", "method": {"name": "r²SCAN without spin–orbit coupling or phonons, as the bare bands' conductivity masses, averaged over each edge's carriers at 300 K", "program": "The DFT code and BoltzTraP2 26.3.1", "known_error": "We have no test on bands as narrow as its holes', whose masses depend strongly on the functional, and whose real carriers often hop as small polarons, while in our tests the electrons' masses of 12 semiconductors were 8% off HSE06's."}, "notes": ["The distance to the next band is the least at one k-point, among the states within 0.1 eV of the edge.", "The remaining notes are on the crystal's structure and ground state.", "The gap of a halide in r²SCAN is typically 25 to 35% too narrow, by our tests."], "structure": {"cell": {"a": 8.658}, "sites": [["Rb", "8c", 0.25, 0.25, 0.25], ["Na", "4a", 0, 0, 0], ["In", "4b", 0.5, 0.5, 0.5], ["F", "24e", 0.2602, 0, 0]], "relaxed_in": "r²SCAN", "starting_structure": "a calculated one from the Materials Project"}, "values": {"electron_mass_mₑ": 0.59, "electron_density_of_states_mass_mₑ": 0.58, "effective_density_of_conduction_states_at_300_K_per_cm3": 1.1e+19, "conduction_bottom_at": "Γ", "distance_to_the_next_conduction_band_eV": 3.68, "hole_mass_mₑ": 10, "hole_density_of_states_mass_mₑ": 37, "effective_density_of_valence_states_at_300_K_per_cm3": 5.7e+21, "valence_top_at": "L", "distance_to_the_next_valence_band_eV": 0.0}, "ground_state": {"method": "r²SCAN", "program": "dft", "energy_above_hull_meV_per_atom": 0, "magnetic_order": "none"}, "notes_on_the_results": {"notes": ["Two bands meet at the valence top, to within 5 meV."]}, "run_times": {"this_property": ["r²SCAN single point with band energies, 2 runs (10 atoms, 4×4×4 k-mesh): 6 s (bands at 20 k-points) and 12 s (bands at 124 k-points) on 4 vCPUs (Intel Xeon).", "r²SCAN single point with band energies, 3 runs (10 atoms, 4×4×4 k-mesh): from 6 s (bands at 255 k-points) to 18 s (bands at 320 k-points) on 16 vCPUs, summing to 41 s.", "BoltzTraP2, band interpolation and Boltzmann transport (10 atoms, 12 bands, 359 irreducible k-points): 11 s on 4 vCPUs (AMD EPYC).", "Together these used 13 vCPU-minutes."]}}